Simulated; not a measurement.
{"formula": "BiOI", "space_group": "P4/nmm", "property": "the gap, split-off energies, and Rashba and valley splittings of an insulator", "method": {"name": "a study of the band edges with spin–orbit coupling, starting from the crystal as relaxed in r²SCAN+rVV10", "program": "dft", "settings": {"functional": "r2SCAN"}, "run_in": "r²SCAN with spin–orbit coupling", "as_run": ["The DFT code calculated the crystal again in r²SCAN with spin–orbit coupling, self-consistently and with no atom moved."], "in_general": "The DFT code finds the band edges self-consistently with spin–orbit coupling, on the ground state's structure. A Rashba or other linear coefficient is half the slope at which the spins' branches part, from where time reversal joins them. In r²SCAN, split-off energies lie typically 5% under the measurements in Carrier and Wei (arXiv:cond-mat/0403409). One giant Rashba splitting matches Sakano's photoemission (arXiv:1205.3005). The gaps are too narrow. The DFT code gives the levels and spins. Our own scripts take their differences and slopes, and take the crystal field out of a split-off energy by Hopfield's model."}, "notes": ["The DFT code calculated the crystal again in r²SCAN with spin–orbit coupling, self-consistently and with no atom moved.", "The crystal has an inversion, which with time reversal keeps every level twofold, so no band's spins are split."], "values": {"band_gap_with_spin–orbit_coupling_in_r²SCAN_in_eV": 1.52, "split-off_energy_of_the_valence_edge_in_r²SCAN_in_eV": null, "spin_splitting_at_the_valence_edge_in_r²SCAN_in_meV": 0, "linear_coefficient_of_the_valence_edge's_spin_splitting_in_r²SCAN_in_eV_Å": 0, "share_of_Rashba's_pattern_in_the_valence_edge's_spins_in_r²SCAN_in_%": 0, "share_of_the_valence_edge's_spins_on_one_axis_in_r²SCAN_in_%": null, "overall_share_of_the_valence_edge's_spins_on_one_axis_in_r²SCAN_in_%": null, "split-off_energy_of_the_conduction_edge_in_r²SCAN_in_eV": null, "spin_splitting_at_the_conduction_edge_in_r²SCAN_in_meV": 0, "linear_coefficient_of_the_conduction_edge's_spin_splitting_in_r²SCAN_in_eV_Å": 0, "share_of_Rashba's_pattern_in_the_conduction_edge's_spins_in_r²SCAN_in_%": 0, "share_of_the_conduction_edge's_spins_on_one_axis_in_r²SCAN_in_%": null, "overall_share_of_the_conduction_edge's_spins_on_one_axis_in_r²SCAN_in_%": null, "valley_splitting_of_the_valence_edge_in_r²SCAN_in_meV": 0}, "structure": {"origin_choice": 2, "cell": {"a": 3.99, "c": 9.239}, "sites": [["Bi", "2c", 0.25, 0.25, 0.1319], ["O", "2a", 0.75, 0.25, 0], ["I", "2c", 0.25, 0.25, 0.6689]], "relaxed_in": "r²SCAN+rVV10", "starting_structure": "a measured one from the Crystallography Open Database"}, "notes_on_the_results": {"notes": ["Band gap with the coupling: 1.52 eV, indirect, from a point near k = (0.42, 0, 0.5) to a point near k = (0, 0, 0.33), against 1.93 eV without it. Here k is in the reciprocal axes of the conventional cell.", "Without the coupling, neither edge is a threefold level that lies clear of the other bands, so no split-off energy is given."]}, "run_times": {"this_calculation": ["r²SCAN single point, 2 runs (6 atoms): 3 s (64 k-points) and 9 s (256 k-points) on 4 vCPUs (AMD EPYC).", "r²SCAN single point with band energies, 3 runs (6 atoms, 64 k-points): from 6 s (bands at 10 k-points) to 10 s (bands at 63 k-points) on 4 vCPUs (AMD EPYC), summing to 24 s.", "r²SCAN+SOC single point with band energies (6 atoms, 64 k-points, with a search for the band edges over many further k-points): 6 s on 16 vCPUs (Intel Xeon).", "Together these used 4.0 vCPU-minutes."]}}